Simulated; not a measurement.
{"formula": "Ba3In2Sn2", "space_group": "C2/m", "property": "band gap", "method": {"name": "HSE06, without phonons or spin–orbit coupling", "program": "dft", "known_error": "In our tests HSE06 closed several narrow gaps, of up to 0.3 eV, and an optical one of 0.75 eV. A zero can also be false where the real crystal has a lower symmetry."}, "caution": "The crystal's structure or ground state is in some doubt; see the notes after the results.", "values": {"band_gap_eV": 0.0, "band_gap_with_spin_orbit_eV": null}, "structure": {"cell": {"a": 12.906, "b": 5.113, "c": 8.939, "beta": 113.98}, "sites": [["Ba", "2a", 0, 0, 0], ["Ba", "4i", 0.1762, 0, 0.6257], ["In", "4i", 0.3065, 0, 0.0646], ["Sn", "4i", 0.4773, 0, 0.6577]], "relaxed_in": "r²SCAN", "starting_structure": "a calculated one from the Alexandria database"}, "ground_state": {"method": "r²SCAN", "program": "dft", "energy_above_hull_meV_per_atom": 69, "band_gap_eV": 0.0, "band_gap_with_spin_orbit_eV": 0.0, "magnetic_order": "none"}, "notes_on_the_results": {"notes": ["HSE06 with spin–orbit coupling wasn't run, since so plain a metal would have no gap with it either.", "The remaining notes are on the crystal's structure and ground state.", "Another structure of this formula, one built by analogy with a form of Ba₃Al₂Sn₂, in space group Immm, lies 51 meV per atom below the crystal."]}, "run_times": {"this_property": ["HSE06 single point with band energies (7 atoms, 81 k-points, bands at 9 k-points): 18 s on 16 vCPUs (AMD EPYC)."]}}